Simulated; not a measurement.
{"material": "amorphous Si₇₇Al₁₅Na₈ oxide", "nominal_atomic_percent": {"Al": 5.35, "Na": 2.85, "O": 64.35, "Si": 27.45}, "how_its_cells_were_made": "The learned potential PET-MAD-S 1.6 cooled 6 melts of about 98 atoms (starting temperature 3800 to 4500 K) at 85 to 99 K/ps, with its pressure corrected to DFT's, to 45% of their starting temperature, and then to 300 K in a few ps. VASP, in r²SCAN+rVV10 without spin, then relaxed each glass's atoms and volume at 0 K. Springs kept the hot anions from pairing. So fast a quench leaves more disorder than a real glass has, and the composition may really crystallise or unmix.", "cell": "Number 1 of 6. One cell's values scatter about the glass's.", "atoms_in_the_cell": {"Al": 5, "Na": 3, "O": 63, "Si": 27}, "structure": {"method": "A learned potential's quench, last relaxed in r²SCAN+rVV10 by our DFT code.", "cubic_cell_side_angstrom": 11.178, "positions_angstrom": {"Al": [[5.0, 3.84, 2.17], [10.13, 5.27, 1.11], [11.11, 7.91, 10.67], [8.35, 8.01, 3.97], [5.7, 7.97, 3.89]], "Na": [[10.84, 5.7, 4.13], [3.15, 9.43, 1.09], [10.54, 3.39, 10.0]], "O": [[5.48, 2.18, 2.51], [2.64, 2.38, 10.15], [9.19, 2.08, 5.89], [4.81, 0.08, 8.86], [8.82, 6.49, 7.43], [6.75, 1.68, 8.09], [6.45, 3.83, 10.65], [8.94, 9.17, 2.89], [1.71, 0.39, 8.67], [0.57, 1.36, 2.16], [8.03, 4.22, 4.42], [8.74, 9.07, 6.76], [0.16, 1.36, 10.64], [5.62, 8.89, 9.69], [4.36, 7.2, 4.58], [8.48, 2.36, 10.0], [0.76, 3.81, 5.72], [7.08, 6.78, 3.58], [1.82, 7.05, 8.68], [4.32, 4.43, 9.44], [1.38, 3.62, 3.19], [10.55, 10.49, 1.15], [2.4, 0.53, 6.11], [6.54, 7.82, 7.27], [2.43, 2.81, 7.43], [9.47, 7.26, 5.01], [7.78, 7.49, 9.61], [3.96, 3.76, 0.79], [6.58, 5.43, 8.49], [7.84, 2.36, 1.27], [11.12, 7.65, 6.93], [1.76, 9.41, 7.26], [1.45, 8.01, 0.43], [6.38, 10.52, 6.87], [11.09, 0.15, 6.64], [6.57, 4.64, 2.16], [1.93, 0.03, 0.23], [6.92, 8.67, 0.72], [8.87, 4.65, 11.18], [5.7, 6.43, 10.75], [6.94, 8.85, 4.89], [7.77, 1.65, 3.79], [9.11, 0.64, 8.17], [7.19, 11.11, 9.95], [4.1, 4.92, 3.21], [2.08, 4.93, 10.49], [6.98, 11.14, 2.03], [0.06, 8.9, 9.26], [3.15, 2.9, 4.98], [0.75, 4.71, 8.28], [9.08, 5.64, 2.52], [5.29, 9.12, 2.64], [10.95, 2.47, 7.78], [0.33, 8.55, 2.69], [5.11, 10.55, 0.36], [9.85, 8.07, 0.66], [10.86, 3.64, 1.16], [4.71, 1.5, 6.58], [0.35, 6.04, 1.89], [2.22, 5.57, 4.73], [11.03, 6.18, 10.25], [2.64, 7.18, 2.64], [10.13, 2.89, 3.61]], "Si": [[6.52, 7.83, 10.57], [8.76, 2.73, 4.45], [1.42, 10.99, 7.18], [3.28, 3.84, 10.56], [7.9, 1.15, 9.11], [5.67, 10.48, 10.0], [1.98, 3.97, 4.62], [1.21, 7.38, 1.91], [9.57, 7.64, 6.56], [3.2, 1.93, 6.27], [6.13, 9.89, 1.51], [7.12, 9.13, 6.51], [0.95, 3.47, 7.29], [10.17, 9.07, 1.88], [0.42, 0.47, 0.84], [7.66, 5.24, 3.14], [3.38, 6.22, 3.76], [5.76, 5.04, 9.85], [0.12, 2.89, 2.48], [1.72, 1.07, 10.11], [7.42, 6.77, 8.19], [10.04, 1.32, 7.05], [0.92, 8.28, 8.06], [7.91, 3.38, 0.01], [6.94, 1.57, 2.39], [5.64, 0.64, 7.55], [1.19, 5.75, 9.44]]}}, "density": {"method": "The volume that VASP's r²SCAN+rVV10 gave after the learned potential's quench.", "known_error": "It was 4% from the measured density (root mean square) in 45 oxide glasses and dense films.", "g_per_cm3": 2.34}, "thermal_conductivity": {"method": "Calculated by the harmonic theory of Allen and Feldman, in r²SCAN+rVV10 without spin, by our plane-wave PAW DFT code. That relaxed the cell's atoms again at its volume, to 0.003 eV/Å, and found its force constants by perturbation theory, at 500 eV and Γ. They were interpolated to 4×4×4 wavevectors, with the long-ranged forces of the Born charges. A mode's diffusivity sums its couplings to the others by the heat flux, and we gave that sum's delta function a Gaussian's standard deviation of 1.5 meV, which is four spacings of the lower half of the modes. The modes have Bose–Einstein statistics, and the structure is frozen at every temperature. Anharmonicity, the long free paths of sound waves, any electrons' heat and a film's interfaces are left out.", "known_error": "It usually reads low, and it failed its check on films. For about 55 bulk oxide glasses at room temperature, it gave a median 0.8 of the measured value, and 0.65 to 1.1 for eight in ten. About a quarter of those were measured as diffusivities, which we multiplied by our own heat capacities. For 19 oxide and nitride films the median was 0.8 too, but that range was 0.5 to 1.6, and it predicted the changes between one laboratory's films no better than assuming none. In–Zn and In–Ga–Zn oxides read 0.45 to 0.75, and no oxide of Hf or Zr could be checked. Other temperatures are nearly unchecked, and the cold values can be much lower still, as Si₃N₄'s was at 100 K.", "cautions": ["Some of these results are doubtful; see the notes after them."], "at_300_k_w_per_m_k": 0.845, "along_x_y_and_z_at_300_k_w_per_m_k": [0.761, 0.963, 0.81], "by_temperature_w_per_m_k": {"100 K": 0.41, "150 K": 0.574, "200 K": 0.692, "250 K": 0.779, "300 K": 0.845, "400 K": 0.936, "500 K": 0.994, "600 K": 1.03}, "notes_on_the_results": {"cautions": ["In this cell, some interpolated modes away from Γ are imaginary, and are left out."]}}, "dielectric_response": {"method": "Perturbation theory in r²SCAN+rVV10 by our DFT code, on a shifted 2×2×2 mesh, with the ions' part from the harmonic modes at Γ. One soft mode can dominate that part in a cell.", "known_error": "These weren't themselves checked against measurements. In 356 oxide cells both constants were a median 2% above those of a method in VASP, whose static constant erred by about 25% against measured oxides. That one was 1.6 to 1.8 times too high for five of nine films with much La or Zr, and only 0.4 to 0.6 of the four highest measured constants, those of Nb₂O₅, SrTa₂O₆, LaLuO₃ and a bismuth borate.", "electronic_dielectric_constant": 2.21, "static_dielectric_constant": 5.09, "mean_born_charges_e": {"Al": 2.64, "Na": 1.09, "O": -1.59, "Si": 3.11}}, "run_times": ["r²SCAN+rVV10 relaxation, perturbation theory with a field and Allen–Feldman sums in our DFT code (98 atoms): 400 s on 16 vCPUs (AMD EPYC)."]}